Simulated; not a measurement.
{"formula": "CeMgNi4", "space_group": "F-43m", "property": "orbital make-up of the electronic states", "method": {"name": "r²SCAN, with Löwdin's projections of the states", "program": "our DFT code", "known_error": "In our tests on 61 crystals, our DFT code and VASP agreed within 0.05 eV on a centre and 1 point on a share nine times in ten, but another choice of orbitals often changes a share by 10 to 60% of itself, and typically moves a centre by 0.1 eV, or by 0.3 for an early metal's d and 0.7 for a metal's p."}, "notes": ["Our DFT code projects the states on free atoms' orbitals, made orthogonal by Löwdin's method, and our own script averages over energy, so counts and shares are approximate.", "A shell's centre is the mean energy of the middle 80% of its filled states, over all its element's atoms, and its marks are the means around their 10% and 90% points. Its count includes its share of the bonds, so a formally empty shell has one too.", "Energies are from the Fermi level, and states are counted down to −12 eV, or −17 for Ce 5d. A shell may have gaps between its marks, so its centre is a mean and needn't be a level. Weight in a distant band can pull a mark far out, and the centre too.", "Densities of states are of both spins, and are converged to about 5%, except beside narrow peaks and in dips. Those at the Fermi level are averaged over about 0.1 eV, so beside a steep edge they take in its tail.", "The rest of the states lies in shells that aren't named, such as most elements' outer s, or in no orbital, as between the atoms. Most metals' empty p shells aren't projected on, so their neighbours' counts and shares take in part of that weight.", "The d shell of Ce is wide enough to take in part of the neighbours' states, so its weight in the filled states and at the Fermi level can be too high.", "These states are calculated without spin–orbit coupling, which would split Ce 4f.", "The remaining notes are on the crystal's structure and ground state.", "r²SCAN leaves the 4f electron of trivalent Ce at the Fermi level, which can make an insulator a metal. A partly filled 4f shell has several states in r²SCAN, and a calculation can end in one that is up to 0.1 eV per atom above the lowest."], "values": {"filled_shells": {"Ce 5d": {"electrons_per_atom": 3.3, "centre_eV": -2.89, "lower_mark_eV": -4.8, "upper_mark_eV": -0.9}, "Ce 4f": {"electrons_per_atom": 1.1, "centre_eV": -1.22, "lower_mark_eV": -2.9, "upper_mark_eV": -0.2}, "Ni 3d": {"electrons_per_atom": 8.9, "centre_eV": -1.97, "lower_mark_eV": -3.4, "upper_mark_eV": -0.8}}, "states_at_the_fermi_level_per_eV_per_atom": 0.28, "mean_states_per_eV_per_atom_in_ranges_from_the_fermi_level": {"−1.5 to 0 eV": 1.65, "−0.3 to 0 eV": 0.5, "0 to 0.3 eV": 1.0, "0 to 1.5 eV": 1.87}, "shares_at_the_fermi_level_percent": {"Ni 3d": 63, "Ce 4f": 17, "Ce 5d": 8, "the rest": 12}, "states_at_the_fermi_level_per_eV_per_atom_of_its_element": {"Ce 5d": 0.13, "Ce 4f": 0.29, "Ni 3d": 0.27}}, "structure": {"cell": {"a": 6.962}, "sites": [["Ce", "4a", 0, 0, 0], ["Mg", "4c", 0.25, 0.25, 0.25], ["Ni", "16e", 0.6236, 0.6236, 0.6236]], "relaxed_in": "r²SCAN", "starting_structure": "a calculated one from the Materials Project"}, "ground_state": {"method": "r²SCAN", "program": "our DFT code", "energy_above_hull_meV_per_atom": 0, "magnetic_order": "none"}, "notes_on_the_results": {"notes": ["Within 1.5 eV of the Fermi level the density of states, per eV and atom and averaged over about 0.1 eV, is highest (6.88) at +0.65 eV. It stays above half of that from +0.53 to +0.78 eV. Within 1.5 eV of the Fermi level it is lowest (0.26) at −0.05 eV."]}, "run_times": {"this_property": ["Our DFT code, r²SCAN single point with density of states (6 atoms, 9×9×9 k-mesh, 16×16×16 k-mesh for the density of states): 30 s on 4 vCPUs (AMD EPYC)."]}}